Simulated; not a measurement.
{"material": "amorphous ZrSiO₄", "defect": "H in place of O", "method": "These results are calculated by density functional theory, in the hybrid HSE06 unless a key names another functional. The film is modelled by 6 periodic cells, with no surface, which were chosen from 8 for a low energy, a wide gap and few dangling bonds. First the learned potential PET-MAD-S 1.6 quenched them from the melt at about 70 K/ps, with springs to keep hot anions from pairing. r²SCAN then aged each by keeping whichever of over 100 local disturbances lowered it, and r²SCAN+rVV10 relaxed it to zero stress. Plain r²SCAN then relaxed its atoms once more. Each site is a random O atom of a cell. The film only relaxes about the defect, and isn't melted or annealed with it, so an impurity that was there during growth may be bonded otherwise. Our plane-wave PAW DFT code relaxed each charge at fixed volume and spin, first in r²SCAN (500 eV) from distorted starts and from the neighbouring charges' structures, and then in HSE06 (450 eV) from the best of those, at Γ. Spin–orbit coupling and zero-point motion are left out. Charged cells have Kumagai and Oba's correction, and vertical levels that of Gake et al., both in our own code, with the film's dielectric constants from perturbation theory in r²SCAN, at Γ in one to three of its cells.", "known_error": "In our tests, mostly on vacancies, H and main-group guests in oxides and nitrides, a site's thermodynamic level in HSE06 moved by 0.05 eV in VASP at the same structures (root mean square), by 0.2 in a cell four times as large, and by 0.2 with 60% more starts, which moved a mean of six sites by 0.1. Most hardly moved, and a few by 1 eV or more. Those starts moved HSE06's vertical levels by 0.4 eV, and formation energies in both HSE06 and r²SCAN by 0.2, apart from two sites in Si₃N₄. Where we compared them, HSE06's gaps of such cells lay from about 1.5 eV under measured ones (SiO₂ and AlN) to about 1 over (Nb₂O₅), so whether a level near an edge is in a real film's gap isn't settled.", "check_against_measurements": "In HSE06, eleven vertical levels in amorphous oxides were 0.9 eV from measured absorption, photoemission and detrapping energies (root mean square), which misses our bar of 0.6, though an absorption also has the attraction that these leave out. The error in a change was 1.2 eV, against 2.1 for predicting none. HSE06's thermodynamic levels in two silicate glasses failed against redox potentials in melts: under 80% of pairs were in order, and changes were worse than predicting none. A melt compensates each charge and these cells don't, and the errors follow the defect's charge, by about 1 eV for each unit.", "definitions": "A level is the Fermi level at which two relaxed charges are equal in energy, whatever barrier lies between them. A vertical level keeps the atoms of its first charge, and has no attraction between electron and hole. Each method's edges are its own highest filled and lowest empty levels of the same cell with nothing added. They can be tail states, and they and the film's own traps can lie on the miscoordinated atoms that a fast quench leaves. U is the level at which a charge gains an electron less that at which it loses one. It is given only at sites where every carrier is on or beside the defect, so its mean needn't be the difference of the mean levels. A carrier counts as spread if under about half of it lies in a sphere of 15 atoms' volume. So small a cell can't hold a shallow, hydrogen-like state. A state with no unpaired electron is spin-restricted. Each method has its own state of each charge, which is the lowest that it found, except that one with a spread carrier has to be 0.7 eV lower to count, and one with a carrier trapped elsewhere 0.5 eV. Charges that weren't tried can be lower, as the film itself can trap further carriers. A bond is any contact within 0.45 Å of the covalent radii's sum that no third atom bridges at over 80°. Formation energies have the Fermi level at the method's own valence edge, and exchange atoms with H₂ molecules and O₂ molecules. They leave out what the glass itself gained, where undoing the defect shows a gain. An atom's spin or share is that in its Voronoi cell.", "charges_tried": ["+1", "0", "−1"], "site": "2 of 6", "place_angstrom": [6.89, -0.25, 10.3], "bonds_of_the_O_that_was_there_in_r2scan": "Si at 1.64, Zr at 2.18, Zr at 2.41 Å", "the_host_cells_atoms_by_number_of_bonds_in_r2scan": {"O": {"2": 32, "3": 39, "4": 1}, "Si": {"4": 18}, "Zr": {"5": 3, "6": 7, "7": 8}}, "structure_before_relaxing_made_from_the_r2scan_host": {"lattice_angstrom": [[11.028, 0.114, 0.381], [0.112, 11.26, 0.017], [0.367, 0.01, 11.612]], "positions_angstrom": {"O1": [5.9, 6.84, 2.68], "O2": [11.51, 11.15, 10.94], "O3": [-0.08, 6.08, 7.48], "O4": [7.45, 10.49, 5.19], "O5": [1.99, 9.55, 8.91], "O6": [4.42, 2.88, 4.65], "O7": [8.17, 1.47, 6.29], "O8": [6.18, 8.03, 11.2], "O9": [11.1, 9.07, 1.96], "O10": [3.85, 5.33, 5.72], "O11": [1.14, 10.84, 6.61], "O12": [5.14, 4.31, 2.47], "O13": [5.23, 5.64, 10.82], "O14": [6.33, 10.91, 7.71], "O15": [4.76, 4.67, 8.41], "O16": [9.39, 10.22, 3.48], "O17": [1.28, 6.15, 5.4], "O18": [2.7, 10.31, 11.41], "O19": [9.18, 3.65, 7.45], "O20": [5.06, 1.32, 9.52], "O21": [7.92, 8.37, 1.56], "O22": [2.5, 5.04, 3.43], "O23": [4.96, 10.0, 1.11], "O24": [2.21, 4.19, 0.99], "O25": [0.69, 2.37, -0.25], "O26": [0.73, 9.95, 4.07], "O27": [0.64, 6.53, 1.48], "O28": [8.57, 1.56, 2.5], "O29": [10.12, 5.06, 4.32], "O30": [0.73, 7.97, 10.87], "O31": [3.21, 3.15, 10.12], "O32": [4.71, 0.4, 5.49], "O33": [3.58, 7.67, 10.35], "O34": [8.69, 6.06, 6.06], "O35": [5.48, 9.4, 3.85], "O36": [2.67, 9.38, 2.21], "O37": [9.8, 10.63, 6.08], "O38": [6.49, 1.42, 3.72], "O39": [2.38, 7.22, 7.5], "O40": [5.49, 8.11, 7.44], "O41": [6.31, 1.74, 0.93], "O42": [1.35, 2.84, 3.07], "O43": [0.28, 8.41, 6.22], "O44": [6.96, 8.01, 5.37], "O45": [8.93, 7.3, 3.62], "O46": [3.3, 7.43, 4.28], "O47": [8.22, 8.9, 7.86], "O48": [6.65, 3.68, 10.05], "O49": [3.56, 2.24, 7.54], "O50": [9.72, -0.35, 8.96], "O51": [9.34, 9.4, 11.16], "O52": [7.37, 5.11, 3.98], "O53": [0.77, 3.35, 5.64], "O54": [2.47, 0.75, 9.19], "O55": [6.58, 3.38, 6.86], "O56": [9.16, 0.73, 11.39], "O57": [6.99, 6.0, 8.78], "O58": [2.14, 1.23, 4.93], "O59": [10.07, 3.92, 1.77], "O60": [9.07, 3.21, 11.47], "O61": [11.26, 11.65, 2.22], "O62": [9.76, 5.94, 11.79], "O63": [7.19, 10.71, 2.08], "O64": [4.05, 1.13, 2.92], "O65": [3.71, 9.79, 6.68], "O66": [3.67, 7.16, 1.07], "O67": [7.88, 1.68, 8.68], "O68": [7.44, 4.88, 1.45], "O69": [4.62, 10.0, 9.46], "O70": [3.1, 1.89, 0.81], "O71": [10.48, 1.61, 4.68], "Si72": [2.78, 5.98, 4.74], "Si73": [9.98, 10.76, 10.54], "Si74": [8.7, 5.94, 4.43], "Si75": [4.84, 7.13, 11.24], "Si76": [7.92, 2.66, 7.37], "Si77": [7.03, 1.06, 2.18], "Si78": [4.93, 1.39, 4.27], "Si79": [2.52, 2.94, 11.58], "Si80": [6.42, 5.31, 2.64], "Si81": [0.9, 2.18, 4.51], "Si82": [8.86, 4.54, 0.78], "Si83": [5.93, 5.01, 9.49], "Si84": [1.97, 10.68, 10.0], "Si85": [0.98, 7.07, 6.77], "Si86": [5.77, 11.04, 9.24], "Si87": [3.6, 1.94, 9.15], "Si88": [0.27, 9.91, 5.64], "Si89": [10.96, 10.26, 3.03], "Zr90": [4.66, 3.81, 6.65], "Zr91": [7.49, 2.06, 10.69], "Zr92": [2.79, 0.36, 6.58], "Zr93": [4.33, 8.17, 2.81], "Zr94": [1.81, 8.16, 0.52], "Zr95": [3.41, 11.06, 1.43], "Zr96": [10.44, 4.83, 6.52], "Zr97": [10.13, 1.74, 1.04], "Zr98": [8.72, 0.71, 4.54], "Zr99": [6.85, 9.54, 0.31], "Zr100": [3.47, 3.27, 2.59], "Zr101": [7.64, 8.94, 3.62], "Zr102": [0.59, 4.82, 2.38], "Zr103": [3.64, 8.48, 8.39], "Zr104": [9.83, 7.77, 0.8], "Zr105": [5.68, 9.64, 5.95], "Zr106": [8.45, 10.87, 7.6], "Zr107": [7.38, 7.28, 7.28], "H108": [6.89, -0.25, 10.3]}}, "gap_in_hse06_ev": 5.5, "gap_in_r2scan_ev": 4.24, "levels": [{"charges": "+1/0", "above_valence_edge_in_hse06_ev": 4.88, "below_conduction_edge_in_hse06_ev": 0.62, "above_valence_edge_in_r2scan_ev": 3.93}, {"charges": "0/−1", "above_valence_edge_in_hse06_ev": 4.11, "below_conduction_edge_in_hse06_ev": 1.39, "above_valence_edge_in_r2scan_ev": 3.34}, {"charges": "+1/−1", "above_valence_edge_in_hse06_ev": 4.49, "below_conduction_edge_in_hse06_ev": 1.0, "above_valence_edge_in_r2scan_ev": 3.63}], "vertical_levels": [{"from_charge": "0", "to_charge": "+1", "above_valence_edge_in_hse06_ev": 3.78, "below_conduction_edge_in_hse06_ev": 1.71}, {"from_charge": "−1", "to_charge": "0", "above_valence_edge_in_hse06_ev": 2.3, "below_conduction_edge_in_hse06_ev": 3.2}], "u_by_charge_in_hse06_ev": {"0": -0.77}, "states_in_hse06": [{"charge": "+1", "unpaired_electrons": 0, "lowest_of_the_charges_tried_at_fermi_levels": "below 4.49 eV", "formation_energy_in_hse06_ev": 1.65, "formation_energy_in_r2scan_ev": 2.73, "correction_included_in_hse06_ev": 0.12, "bonds_of_the_added_H": "Si at 1.46 Å", "other_minima": [{"uncorrected_energy_over_this_in_hse06_ev": 0.06, "unpaired_electrons": 0}], "unpaired_electrons_tried_in_either_method": [0], "starts": {"HSE06": 2, "r²SCAN": 10}, "largest_force_ev_per_angstrom": 0.035, "relaxed_positions_of_atoms_that_moved_over_0.15_angstrom": {"O1": [5.92, 6.85, 2.51], "O2": [11.19, 11.5, 11.08], "O5": [1.86, 9.63, 9.61], "O8": [6.48, 8.12, 11.25], "O9": [11.41, 9.15, 1.79], "O11": [1.28, 10.55, 6.68], "O13": [5.16, 5.87, 10.7], "O14": [6.35, 10.96, 7.51], "O16": [9.51, 10.14, 3.46], "O18": [2.69, 10.97, 11.47], "O19": [9.06, 3.52, 7.63], "O20": [4.9, 1.41, 9.48], "O21": [8.2, 8.39, 1.63], "O23": [5.33, 10.53, 0.49], "O24": [2.13, 4.35, 1.09], "O25": [0.83, 2.39, -0.09], "O26": [0.84, 9.84, 4.05], "O27": [-0.04, 6.42, 1.9], "O29": [9.97, 4.96, 4.5], "O30": [1.16, 7.47, 11.07], "O31": [3.15, 3.32, 10.11], "O33": [4.04, 8.25, 10.12], "O34": [8.49, 5.92, 6.2], "O35": [5.53, 9.34, 3.71], "O36": [3.1, 9.64, 1.95], "O39": [2.14, 7.38, 7.64], "O40": [5.38, 8.25, 7.53], "O43": [0.09, 8.3, 6.15], "O44": [6.79, 7.96, 5.41], "O45": [8.86, 7.29, 3.92], "O48": [6.61, 3.79, 10.16], "O51": [9.61, 9.22, 11.08], "O54": [2.1, 1.09, 9.2], "O55": [6.49, 3.22, 6.87], "O56": [8.45, 0.21, 11.14], "O60": [9.17, 3.05, 11.53], "O62": [9.81, 5.81, 11.71], "O65": [3.62, 9.57, 6.2], "O66": [3.7, 7.48, 0.8], "O67": [7.7, 1.56, 8.78], "O69": [3.98, 10.71, 8.39], "O70": [3.31, 2.21, 0.82], "Si73": [9.85, 10.7, 10.47], "Si74": [8.58, 5.87, 4.57], "Si75": [5.06, 7.4, 11.1], "Si76": [7.82, 2.51, 7.43], "Si79": [2.6, 3.15, 11.63], "Si84": [1.74, 11.13, 10.16], "Si86": [5.45, 11.21, 8.84], "Si87": [3.42, 2.08, 9.1], "Si89": [11.09, 10.18, 3.0], "Zr91": [7.49, 2.21, 10.76], "Zr92": [2.86, 0.24, 6.49], "Zr94": [2.09, 8.72, 0.04], "Zr95": [3.83, 11.35, 1.24], "Zr96": [10.26, 4.7, 6.65], "Zr97": [10.33, 1.77, 1.22], "Zr99": [7.23, 9.58, 0.38], "Zr102": [0.5, 4.79, 2.61], "Zr103": [3.49, 8.68, 8.16], "Zr104": [10.11, 7.57, 0.8], "H108": [6.01, -0.77, 9.89]}}, {"charge": "0", "unpaired_electrons": 1, "carriers": "on or beside the defect", "formation_energy_in_hse06_ev": 6.53, "formation_energy_in_r2scan_ev": 6.66, "bonds_of_the_added_H": "Si at 1.51, Zr at 2.27 Å", "atoms_with_most_spin": [{"atom": "Zr99", "spin": 0.29, "from_the_added_atom_angstrom": 2.3, "bonds": "O at 2.02, O at 2.04, O at 2.07, O at 2.11, O at 2.20, H at 2.27 Å"}, {"atom": "Zr91", "spin": 0.21, "from_the_added_atom_angstrom": 3.0, "bonds": "O at 1.94, O at 2.02, O at 2.06, O at 2.11, O at 2.25 Å"}, {"atom": "H108", "spin": 0.17}], "other_minima": [{"uncorrected_energy_over_this_in_hse06_ev": -0.39, "unpaired_electrons": 1, "carriers": "some trapped elsewhere in the film"}], "unpaired_electrons_tried_in_either_method": [1], "starts": {"HSE06": 2, "r²SCAN": 14}, "largest_force_ev_per_angstrom": 0.034, "relaxed_positions_of_atoms_that_moved_over_0.15_angstrom": {"O8": [6.09, 8.16, 11.42], "O23": [5.14, 10.74, 0.49], "O36": [3.0, 9.37, 2.07], "O41": [6.43, 1.93, 0.98], "O56": [9.28, 0.85, 11.4], "O60": [9.18, 3.31, 11.44], "O69": [4.55, 9.95, 9.33], "Si86": [5.72, 10.95, 9.12], "Zr91": [7.59, 2.19, 10.75], "Zr93": [4.32, 7.98, 2.86], "Zr95": [3.54, 11.15, 1.29], "Zr99": [6.92, 9.69, 0.33], "H108": [6.85, -0.55, 9.92]}}, {"charge": "−1", "unpaired_electrons": 0, "carriers": "on or beside the defect", "lowest_of_the_charges_tried_at_fermi_levels": "above 4.49 eV", "formation_energy_in_hse06_ev": 10.64, "formation_energy_in_r2scan_ev": 10.0, "correction_included_in_hse06_ev": 0.2, "bonds_of_the_added_H": "Zr at 1.94, Zr at 1.95 Å", "other_minima": [{"uncorrected_energy_over_this_in_hse06_ev": 0.15, "unpaired_electrons": 0}, {"uncorrected_energy_over_this_in_hse06_ev": 0.98, "unpaired_electrons": 2, "carriers": "some trapped elsewhere in the film"}], "unpaired_electrons_tried_in_either_method": [0, 2], "starts": {"HSE06": 3, "r²SCAN": 23}, "largest_force_ev_per_angstrom": 0.024, "relaxed_positions_of_atoms_that_moved_over_0.15_angstrom": {"O2": [11.61, 11.11, 10.84], "O8": [6.03, 8.16, 11.45], "O10": [3.75, 5.21, 5.81], "O20": [5.19, 1.09, 9.62], "O23": [5.04, 10.67, 0.6], "O31": [3.35, 2.99, 10.15], "O35": [5.45, 9.34, 3.7], "O36": [2.9, 9.32, 2.12], "O41": [6.46, 2.02, 1.03], "O49": [3.72, 2.12, 7.61], "O51": [9.35, 9.58, 11.21], "O56": [9.4, 0.94, 11.37], "O60": [9.18, 3.36, 11.45], "O62": [9.76, 6.08, 11.87], "O65": [3.67, 9.69, 6.56], "O69": [4.48, 9.96, 9.25], "Si86": [5.89, 10.72, 9.31], "Si87": [3.78, 1.75, 9.21], "Zr91": [7.59, 2.19, 10.77], "Zr93": [4.29, 7.97, 2.86], "Zr97": [10.18, 1.89, 1.13], "Zr99": [6.83, 9.76, 0.18], "Zr104": [9.78, 7.92, 0.86], "H108": [7.3, 0.29, 11.0]}}]}